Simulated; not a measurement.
{"reaction": "TeH(OtBu) → TeH + OtBu", "what": "Loss of OtBu from (tert-butoxo)hydridotellurium as a radical, in the gas", "ligands": {"OtBu": "tert-butoxo"}, "about": "Each species is calculated as one uncharged molecule in vacuum, in its lowest form found, whatever its form in a real solid, liquid or vapour. Molecules are chosen to fill series, and some have never been made.", "series": ["Loss of OtBu from MH(OtBu) as a radical, in the gas", "Loss of X from TeHX as a radical, in the gas", "Loss of OtBu from Te(OtBu)Z as a radical, in the gas"], "method": {"program": "The DFT code, in Gaussian basis sets, with all electrons and scalar relativity (X2C).", "structures": "Shapes, conformers and spins were searched with the learned potential OrbMol-v2. The lowest few of each spin were then relaxed in PBE0-D3(BJ), which also gave the harmonic vibrations. That used x2c-TZVPPall on C and H, and the energies' basis on other atoms.", "energies": "Single points on those structures, each with a search for lower electronic states, in x2c-TZVPPall (quadruple zeta from K on) with added diffuse functions, and with no counterpoise correction. Open shells are unrestricted, and so is a singlet where that lowers it. Each species has the spin that is lowest in ωB97M-V, which is the main method. ωB97M(2) is a double hybrid.", "CCSD(T)": "On restricted Hartree–Fock orbitals, in x2c-TZVPPall, plus MP2's change on going to x2c-QZVPPall with added diffuse functions. Hf to Hg instead have cc-pwCVTZ-PP and cc-pwCVQZ-PP, with core potentials. The valence is correlated, with any shells just under it, and the rest is frozen. It isn't extrapolated to a complete basis.", "thermal_terms": "An ideal gas at 1 bar, of rigid rotors with PBE0-D3(BJ)'s unscaled harmonic vibrations. The entropy of modes under about 100 cm⁻¹ is damped by Grimme's formula. Only one conformer counts, so entropies and free energies of floppy molecules are rough. All the methods share these terms, and the spin–orbit shift.", "charges_and_bond_orders": "Intrinsic charges and spin populations come from the DFT code's own form of intrinsic atomic orbitals, and bond orders are Wiberg–Mayer indices in similar orbitals.", "spin_orbit_coupling": "Its shift is that of self-consistent two-component PBE0, in a triple-zeta basis with spin–orbit core potentials on heavy atoms. A light degenerate radical has its first-order lowering instead, and a free F, Cl or Br atom has its hydride's shift plus that lowering (an atom's from the DFT code's built-in PBE atom)."}, "check_against_measurements": "This reaction counts as unchecked, as the check had too few cases like it. On 36 measured main-group bond enthalpies (nearly all to H, halogens or alkyls, and none of them to Ga or In), ωB97M-V is off by a mean of 10 kJ/mol (3.1%), and passes the marks that were set beforehand.", "check_of_the_search": "Of 139 random reactions that were searched again, with 2.5 times the effort and other random starts, 0 of 263 species and 2 of 32 saddles came out over 4 kJ/mol lower. The largest fall in a barrier was 41 kJ/mol (13%). The reaction enthalpies moved by a mean of 0.1 kJ/mol (0.04%). That leaves out 1 whose repeat hadn't ended.", "doubts": ["TeH has a degenerate ground state, whose spin–orbit lowering (about 22 kJ/mol to first order) is treated only roughly, and may be missed in part or wholly. Every method shares that error."], "products_less_reactants": {"enthalpy_at_298_K_kJ_per_mol": {"ωB97M-V": 200.1, "PBE0-D3(BJ)": 195.5, "r²SCAN-D4": 189.4, "ωB97M(2)": 213.2, "CCSD(T)": 211.9}, "agreement": "The 5 values agree on its sign. They span 24 kJ/mol, or 12% of ωB97M-V's.", "its_parts_kJ_per_mol": {"ωB97M-V electronic energy": 233.1, "spin–orbit shift": -24.4, "PBE0-D3(BJ) zero-point energy": -12.5, "heating to 298 K": 3.9}, "PBE0-D3(BJ)_entropy_at_298_K_J_per_mol_K": 150, "ωB97M-V_Gibbs_energy_at_1_bar_kJ_per_mol": {"298 K": 155, "500 K": 125, "700 K": 94}, "D3(BJ)_dispersion's_part_of_PBE0's_value_kJ_per_mol": 12.3}, "the_broken_bond_in_PBE0-D3(BJ)": {"ligand": "OtBu", "distances_Å": {"Te–O": 1.958}, "bond_order": 0.82, "relaxed_force_constant_N_per_m": 308, "ligand's_intrinsic_charge_e": -0.41, "ligand's_Bader_charge_e": -0.54, "electronic_energy_to_part_the_unrelaxed_fragments_kJ_per_mol": 235, "their_relaxation_afterwards_kJ_per_mol": {"the rest": 0, "the ligand": -7}}, "ceilings_on_the_rate": {"method": "A rough ceiling, as no path was searched: the equilibrium constant, times the rate at which the two products would rejoin if every collision of hard spheres 5 Å across did so, and at most kT/h. A barrier to rejoining, a change of spin or the need to line up makes the real rate lower, perhaps by powers of ten. It's the forward rate alone, in the high-pressure limit, so a small molecule at a reactor's pressure can be far slower, and a surface far faster. The rates aren't checked against measurements, and an error of 10 kJ/mol changes one 8-fold at 300 °C. The methods share their entropies, whose error can be tenfold too, and isn't in the spread.", "200 °C": {"log10_of_the_rate_per_s": {"ωB97M-V": -4.5, "PBE0-D3(BJ)": -4.0, "r²SCAN-D4": -3.3, "ωB97M(2)": -5.9, "CCSD(T)": -5.8}, "spread_across_methods_in_powers_of_ten": 2.6, "in_ωB97M-V": {"set_by": "the products' parting", "ΔH_kJ_per_mol": 200, "log10_of_the_prefactor_of_exp(−ΔH/RT)_per_s": 17.6}}, "300 °C": {"log10_of_the_rate_per_s": {"ωB97M-V": -0.6, "PBE0-D3(BJ)": -0.2, "r²SCAN-D4": 0.3, "ωB97M(2)": -1.8, "CCSD(T)": -1.7}, "spread_across_methods_in_powers_of_ten": 2.2, "in_ωB97M-V": {"set_by": "the products' parting", "ΔH_kJ_per_mol": 199, "log10_of_the_prefactor_of_exp(−ΔH/RT)_per_s": 17.5}}, "400 °C": {"log10_of_the_rate_per_s": {"ωB97M-V": 2.0, "PBE0-D3(BJ)": 2.4, "r²SCAN-D4": 2.9, "ωB97M(2)": 1.0, "CCSD(T)": 1.1}, "spread_across_methods_in_powers_of_ten": 1.8, "in_ωB97M-V": {"set_by": "the products' parting", "ΔH_kJ_per_mol": 198, "log10_of_the_prefactor_of_exp(−ΔH/RT)_per_s": 17.4}}}, "species": [{"species": "TeH(OtBu)", "name": "(tert-butoxo)hydridotellurium", "formula": "C4H10OTe", "spin": "singlet", "starts_relaxed": {"by the learned potential": 32, "by DFT, until clearly higher": 1}, "in_PBE0-D3(BJ)": {"bonds_to_the_centre": [{"ligand": "H", "count": 1, "distances_Å": {"Te–H": 1.668}, "bond_order": 0.96, "relaxed_force_constant_N_per_m": 259, "ligand's_intrinsic_charge_e": -0.04}, {"ligand": "OtBu", "count": 1, "distances_Å": {"Te–O": 1.958}, "bond_order": 0.82, "relaxed_force_constant_N_per_m": 308, "ligand's_intrinsic_charge_e": -0.41}], "angles_degrees": {"H–Te–O": [96]}, "centre's_charge_e": {"intrinsic": 0.44, "Bader": 0.78}, "dipole_moment_D": 1.36, "highest_filled_level_eV": -6.19, "orbital_gap_eV": 4.69, "zero_point_energy_kJ_per_mol": 346.5, "entropy_at_298_K_J_per_mol_K": 386, "strongest_harmonic_infrared_bands_[cm⁻¹,km/mol]": [[915, 43], [1207, 104], [1389, 52], [2103, 64], [3140, 63]], "atoms_Å": "Te 0.000 0.000 0.000; H -0.318 -1.013 -1.286; C -1.802 1.726 -2.311; C -1.970 2.067 -0.841; C -3.418 2.420 -0.535; C -1.047 3.201 -0.433; O -1.737 0.904 -0.023; H -2.059 2.584 -2.934; H -2.451 0.893 -2.585; H -0.768 1.451 -2.531; H -4.074 1.592 -0.805; H -3.720 3.304 -1.098; H -3.539 2.624 0.529; H -1.269 4.103 -1.006; H -0.003 2.936 -0.617; H -1.169 3.426 0.628"}}, {"species": "TeH", "name": "tellurium monohydride", "formula": "HTe", "spin": "doublet", "⟨S²⟩_in_ωB97M-V": 0.753, "starts_relaxed": {"by the learned potential": 8, "by DFT, until clearly higher": 1}, "in_PBE0-D3(BJ)": {"bonds_to_the_centre": [{"ligand": "H", "count": 1, "distances_Å": {"Te–H": 1.659}, "bond_order": 1.0, "relaxed_force_constant_N_per_m": 273, "ligand's_intrinsic_charge_e": 0.0}], "centre's_charge_e": {"intrinsic": 0.0, "Bader": 0.21}, "centre's_intrinsic_spin_population": 1.03, "dipole_moment_D": 0.15, "highest_filled_level_eV": -6.45, "orbital_gap_eV": 2.22, "zero_point_energy_kJ_per_mol": 12.9, "entropy_at_298_K_J_per_mol_K": 213, "strongest_harmonic_infrared_bands_[cm⁻¹,km/mol]": [[2153, 36]], "atoms_Å": "Te 0.000 0.000 0.000; H -0.089 0.366 1.616"}}, {"species": "OtBu", "name": "tert-butoxyl radical", "formula": "C4H9O", "smiles": "CC(C)(C)[O]", "spin": "doublet", "⟨S²⟩_in_ωB97M-V": 0.754}], "run_times": ["search over shapes, conformers and spins, with the learned potential OrbMol-v2, 3 runs (2 to 16 atoms): 10 to 95 s each on 4 vCPUs (AMD EPYC, Intel Xeon).", "PBE0-D3(BJ) relaxations and vibrations, in the DFT code (16 atoms): 130 s on 8 vCPUs (AMD EPYC).", "single points in four functionals, with PBE0's charges and bond orders, in the DFT code (16 atoms): 174 s on 8 vCPUs (AMD EPYC).", "PBE0-D3(BJ) relaxations and vibrations, in the DFT code, 2 runs (2 to 14 atoms): 12 to 50 s each on 4 vCPUs (AMD EPYC).", "single points in four functionals, with PBE0's charges and bond orders, in the DFT code, 2 runs (2 to 14 atoms): 10 to 85 s each on 4 vCPUs (AMD EPYC).", "PBE0 single points without and with spin–orbit coupling, in the DFT code, 3 runs (2 to 16 atoms): 4 to 50 s each on 4 vCPUs (AMD EPYC).", "CCSD(T) in a triple-zeta basis, and MP2 in a quadruple-zeta one, in the DFT code, 2 runs (14 to 16 atoms): 132 to 158 s each on 16 vCPUs (AMD EPYC).", "CCSD(T) in a triple-zeta basis, and MP2 in a quadruple-zeta one, in the DFT code (2 atoms): 5 s on 4 vCPUs (AMD EPYC).", "PBE0-D3(BJ) single points of the two unrelaxed fragments, in the DFT code (14 atoms): 9 s on 4 vCPUs (AMD EPYC)."]}